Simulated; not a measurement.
{"material": "amorphous AlGaO₃ on monolayer MoTe₂", "family": "amorphous insulators on monolayer channels", "design": {"channel": "MoTe2", "host": "Al", "guest": "Ga", "share": 0.5, "nitrogen": 0}, "what": "one periodic stack of amorphous AlGaO₃ and monolayer MoTe₂, with two interfaces", "formula": "Al34Ga34Mo12H8O106Te24", "method": "A stack is periodic, with one perfect trigonal prismatic sheet of 12 formula units between the two faces of a film of the insulator. The film was melted and quenched alone by the learned potential PET-MAD, with every mass set to 25 u, and four hydrogens on each face, which extra anions balance (two H₂O in an oxide). Restraints kept it within 21 Å, the anions apart, and each hydrogen on an anion near its face. That potential, with D3's dispersion, laid the sheet on the film and set the stack's height. Then r²SCAN+rVV10 relaxed its atoms for up to about eight steps at Γ, and r²SCAN at one other k-point lined up the sheet and the film's middle by the potentials at their atoms. The insulator's edges are medians over 6 cells of the glass alone, which PET-MAD quenched and r²SCAN relaxed. They are from PBE0 with 1/ε∞ of exact exchange, in one snapshot of PET-MAD's zero-point and 300 K vibrations. The sheet is cut from the 2H crystal, as r²SCAN+rVV10 relaxes that. Its edges are the free sheet's in HSE06, each moved as spin–orbit coupling moves r²SCAN's. The code is our DFT code, but for the crystal, the spin–orbit shifts and the glass's ε∞, which are VASP's.", "check_against_measurements": {"summary": "This method failed its check, against 20 barriers for holes by photoemission on MoS₂ and WS₂ of one or more layers. A change of insulator was 1.31 eV off (root mean square), where 0.5 was allowed and predicting no change gives 1.28. The values were 1.0 eV off, and the worst, one each of TiO₂ and ZnO, 2.5 eV. Three changes of channel on silica were 0.95 eV off, against 0.57. Six conduction edges by internal photoemission were from 0.4 eV too low to 1.4 eV too high. These figures are from before hydrogen was tethered to the anions in the melt. The channel's gap, which the barrier for electrons subtracts, is unchecked, as are the density, the permittivity and the bonds.", "properties": {}}, "caveats": ["The barriers rest on the dipoles of the film's faces, which the potential and the assumed amount of hydrogen set, and the standard errors leave that out. The potential feels no long-range field, and nothing keeps a film unpolarised. So a stack's barriers are for the film's middle, between faces whose own can differ by 2 eV. An insulator that is grown on a sheet may meet it quite differently, and its screening of the sheet's gap isn't included.", "A stack has a gap if r²SCAN gives it over 0.3 eV at its one k-point. The others are averaged in, and the mean is unsound if they are the majority.", "By our own rule, a cell is partly crystallised if its cations' strongest Bragg peak is over half a perfect crystal's. Glassy ones have 0.15 to 0.4 of it, and some lie between.", "The hybrid's gaps of these glasses can miss those of real films by about 2 eV either way. Silica's is 9.9 eV against a measured 8.9 (Afanas'ev and Stesmans, 2000).", "The quick quench leaves defects in some films, such as molecules of water, or silicon with under four anions."], "this_stack": {"electron_barrier_ev": 1.136, "hole_barrier_ev": 3.318, "r2scan_gap_at_one_k_point_ev": 1.465}, "mean_of_all_stacks": {"electron_barrier_ev": 0.5, "hole_barrier_ev": 3.954, "percent_with_a_gap": 100.0}, "partly_crystallised": false, "strongest_bragg_peak_of_the_cations": 0.185, "closest_pair_across_without_hydrogen": {"atoms": "Te–Ga", "angstrom": 2.95}, "hydrogens_on_no_anion": 0, "oxygens_with_two_or_more_hydrogens": 0, "quench_ps": 15.3, "structure_from_learned_potential": {"lattice_angstrom": [[12.271, 0.0, 0.0], [-6.135, 10.627, 0.0], [0.0, 0.0, 26.148]], "sites_fractional": [["Mo", 0.1978, 0.6944, 0.0678], ["Te", 0.8645, 0.3627, 0.0003], ["Te", 0.8665, 0.3627, 0.1364], ["Mo", 0.3657, 0.0293, 0.0695], ["Te", 0.0313, 0.6952, 0.999], ["Te", 0.0328, 0.6963, 0.137], ["Mo", 0.1994, 0.197, 0.0675], ["Te", 0.8658, 0.8623, 0.9993], ["Te", 0.8649, 0.8608, 0.1353], ["Mo", 0.3658, 0.5291, 0.0675], ["Te", 0.0313, 0.1958, 0.9992], ["Te", 0.0333, 0.198, 0.1355], ["Mo", 0.5324, 0.8622, 0.0692], ["Te", 0.2005, 0.5289, 0.9975], ["Te", 0.1991, 0.5291, 0.1361], ["Mo", 0.5316, 0.3626, 0.0688], ["Te", 0.2001, 0.0283, 0.9999], ["Te", 0.1973, 0.0297, 0.137], ["Mo", 0.6977, 0.6951, 0.068], ["Te", 0.3666, 0.3622, 0.9987], ["Te", 0.3641, 0.3624, 0.1371], ["Mo", 0.8655, 0.0295, 0.0678], ["Te", 0.5334, 0.6974, 0.9993], ["Te", 0.5312, 0.6943, 0.1373], ["Mo", 0.698, 0.1945, 0.0689], ["Te", 0.3658, 0.8619, 0.0011], ["Te", 0.3635, 0.8607, 0.1376], ["Mo", 0.8653, 0.5304, 0.0685], ["Te", 0.532, 0.1955, 0.0002], ["Te", 0.5321, 0.196, 0.1378], ["Mo", 0.0324, 0.8618, 0.0678], ["Te", 0.6982, 0.5292, 0.0001], ["Te", 0.6984, 0.5297, 0.1374], ["Mo", 0.0341, 0.364, 0.0671], ["Te", 0.6976, 0.0281, 0.9996], ["Te", 0.7, 0.0289, 0.1374], ["Ga", 0.9347, 0.0925, 0.2903], ["O", 0.9313, 0.9603, 0.3274], ["O", 0.9719, 0.1879, 0.5396], ["O", 0.4114, 0.1623, 0.4985], ["O", 0.4265, 0.3272, 0.4273], ["O", 0.7981, 0.0713, 0.3305], ["Al", 0.0395, 0.9023, 0.5727], ["O", 0.2831, 0.1974, 0.5953], ["Al", 0.3915, 0.5292, 0.5216], ["O", 0.1981, 0.9949, 0.5451], ["Al", 0.0492, 0.3736, 0.3386], ["Ga", 0.3418, 0.988, 0.5187], ["O", 0.1903, 0.6691, 0.4683], ["O", 0.0007, 0.7333, 0.4731], ["O", 0.8284, 0.6621, 0.8029], ["Ga", 0.3647, 0.2066, 0.7163], ["O", 0.3293, 0.6799, 0.6341], ["Al", 0.6123, 0.7911, 0.7275], ["O", 0.26, 0.6895, 0.8755], ["O", 0.9097, 0.7897, 0.6786], ["O", 0.9135, 0.0385, 0.2254], ["Al", 0.5811, 0.6521, 0.6254], ["Al", 0.4407, 0.0822, 0.826], ["Al", 0.2323, 0.3204, 0.8159], ["O", 0.4201, 0.0726, 0.5877], ["O", 0.4902, 0.0201, 0.7193], ["O", 0.6538, 0.7389, 0.7838], ["O", 0.3605, 0.9107, 0.7972], ["O", 0.3024, 0.3559, 0.5273], ["O", 0.6582, 0.4571, 0.8726], ["O", 0.4638, 0.7897, 0.7325], ["O", 0.6179, 0.2108, 0.6386], ["O", 0.0533, 0.9342, 0.411], ["O", 0.7716, 0.1106, 0.6679], ["O", 0.9646, 0.7385, 0.5725], ["Al", 0.1321, 0.5142, 0.4909], ["O", 0.7405, 0.3808, 0.7976], ["Al", 0.9805, 0.0607, 0.8507], ["O", 0.0647, 0.3581, 0.464], ["Al", 0.846, 0.3526, 0.7624], ["O", 0.4519, 0.851, 0.4291], ["Al", 0.4781, 0.2202, 0.4337], ["Al", 0.7154, 0.5117, 0.8074], ["O", 0.9342, 0.0881, 0.4216], ["O", 0.9173, 0.2869, 0.3747], ["O", 0.7286, 0.8717, 0.6778], ["O", 0.7918, 0.8087, 0.4155], ["Ga", 0.2512, 0.8509, 0.3181], ["Ga", 0.2976, 0.5681, 0.8723], ["Al", 0.3181, 0.7286, 0.6977], ["Ga", 0.1258, 0.4596, 0.7721], ["Al", 0.7738, 0.2513, 0.651], ["Al", 0.671, 0.2076, 0.47], ["O", 0.5873, 0.0849, 0.8155], ["Ga", 0.641, 0.5154, 0.5457], ["O", 0.1903, 0.9628, 0.3131], ["Ga", 0.807, 0.9491, 0.3763], ["O", 0.3399, 0.6584, 0.3499], ["Ga", 0.6718, 0.3104, 0.8623], ["O", 0.5, 0.224, 0.862], ["O", 0.6838, 0.9629, 0.7621], ["O", 0.2524, 0.4985, 0.266], ["O", 0.4506, 0.3592, 0.6827], ["Ga", 0.0745, 0.0382, 0.7565], ["O", 0.9503, 0.9696, 0.6068], ["Ga", 0.222, 0.5122, 0.6167], ["O", 0.8474, 0.5117, 0.5939], ["O", 0.6634, 0.2033, 0.537], ["O", 0.3037, 0.5428, 0.46], ["Ga", 0.3084, 0.9639, 0.7367], ["O", 0.3746, 0.9763, 0.8838], ["Ga", 0.6584, 0.6812, 0.3695], ["Ga", 0.2871, 0.1942, 0.5201], ["Al", 0.0801, 0.8181, 0.6878], ["O", 0.1485, 0.7551, 0.3754], ["O", 0.7574, 0.2323, 0.8832], ["O", 0.9471, 0.0389, 0.7149], ["O", 0.1459, 0.1596, 0.4811], ["Al", 0.4137, 0.9782, 0.408], ["O", 0.8483, 0.3708, 0.6959], ["O", 0.9415, 0.9338, 0.8075], ["O", 0.8065, 0.1959, 0.4738], ["Al", 0.8113, 0.1833, 0.5431], ["Ga", 0.6766, 0.9543, 0.6279], ["Ga", 0.3642, 0.7505, 0.4818], ["Ga", 0.9235, 0.8274, 0.4553], ["Al", 0.2711, 0.0523, 0.6125], ["O", 0.0595, 0.3179, 0.7317], ["O", 0.6747, 0.5507, 0.4065], ["Ga", 0.1858, 0.3086, 0.7029], ["O", 0.1024, 0.1671, 0.808], ["Ga", 0.3896, 0.3636, 0.6122], ["O", 0.5372, 0.0961, 0.4419], ["Al", 0.9279, 0.6177, 0.5269], ["Al", 0.4891, 0.0569, 0.6542], ["Ga", 0.8662, 0.6512, 0.6311], ["Ga", 0.023, 0.8796, 0.34], ["O", 0.1813, 0.4315, 0.8345], ["O", 0.4846, 0.5738, 0.392], ["Ga", 0.8295, 0.0891, 0.7299], ["O", 0.7528, 0.0235, 0.5641], ["O", 0.7344, 0.8021, 0.8741], ["Ga", 0.025, 0.5296, 0.6978], ["O", 0.549, 0.6319, 0.6941], ["Ga", 0.7411, 0.1023, 0.832], ["O", 0.3275, 0.3204, 0.8637], ["Ga", 0.8986, 0.0173, 0.549], ["Al", 0.7622, 0.4906, 0.434], ["Ga", 0.486, 0.3716, 0.8516], ["O", 0.3934, 0.1122, 0.3824], ["O", 0.539, 0.3579, 0.5749], ["O", 0.8624, 0.293, 0.5938], ["Al", 0.9515, 0.4557, 0.5867], ["Ga", 0.2922, 0.1313, 0.3373], ["O", 0.945, 0.7151, 0.322], ["O", 0.5195, 0.9411, 0.6279], ["O", 0.3245, 0.2564, 0.291], ["O", 0.6534, 0.3283, 0.4427], ["Ga", 0.4779, 0.484, 0.731], ["Al", 0.083, 0.091, 0.4216], ["O", 0.9902, 0.6506, 0.6798], ["O", 0.7016, 0.6783, 0.3044], ["Ga", 0.9945, 0.613, 0.3529], ["O", 0.0699, 0.5228, 0.3223], ["Al", 0.933, 0.2329, 0.4331], ["O", 0.1323, 0.9265, 0.7415], ["O", 0.1732, 0.1655, 0.3683], ["O", 0.1987, 0.1677, 0.7125], ["O", 0.2393, 0.7438, 0.2696], ["O", 0.8358, 0.208, 0.7779], ["Al", 0.8884, 0.9164, 0.6682], ["Ga", 0.4798, 0.8156, 0.3633], ["Ga", 0.4419, 0.7954, 0.5849], ["O", 0.5372, 0.5378, 0.498], ["O", 0.5904, 0.7881, 0.6014], ["O", 0.9925, 0.4882, 0.7717], ["O", 0.0676, 0.495, 0.6334], ["O", 0.4226, 0.6866, 0.5306], ["O", 0.3124, 0.4011, 0.7576], ["Ga", 0.5723, 0.7425, 0.8446], ["O", 0.9994, 0.5175, 0.5244], ["O", 0.2809, 0.921, 0.4522], ["O", 0.0594, 0.0645, 0.9062], ["O", 0.5123, 0.8504, 0.8393], ["O", 0.4527, 0.5906, 0.8679], ["O", 0.202, 0.4092, 0.3645], ["Al", 0.5598, 0.2253, 0.5762], ["Ga", 0.2189, 0.2995, 0.3196], ["O", 0.2504, 0.3888, 0.6432], ["O", 0.7734, 0.5449, 0.5005], ["Al", 0.3662, 0.8378, 0.8551], ["Al", 0.3291, 0.5413, 0.3939], ["Al", 0.23, 0.6125, 0.2973], ["O", 0.5566, 0.4555, 0.7859], ["O", 0.2398, 0.8178, 0.6969], ["O", 0.8379, 0.054, 0.865], ["O", 0.13, 0.9197, 0.6327], ["O", 0.9431, 0.914, 0.5155], ["O", 0.9013, 0.5226, 0.4062], ["Ga", 0.1317, 0.2965, 0.514], ["Al", 0.8067, 0.7865, 0.8127], ["Al", 0.5229, 0.4842, 0.4335], ["O", 0.1894, 0.4727, 0.5478], ["O", 0.2011, 0.5832, 0.7228], ["Al", 0.1459, 0.7739, 0.442], ["O", 0.4527, 0.5293, 0.5914], ["O", 0.4157, 0.9224, 0.3439], ["O", 0.0554, 0.2603, 0.2952], ["O", 0.6339, 0.8304, 0.3616], ["O", 0.3545, 0.0821, 0.6735], ["O", 0.7033, 0.6226, 0.6051], ["O", 0.3744, 0.8612, 0.5354], ["Al", 0.5257, 0.9436, 0.7691], ["O", 0.3703, 0.1257, 0.7752], ["H", 0.7751, 0.668, 0.3046], ["H", 0.2099, 0.4631, 0.2343], ["H", 0.8287, 0.1556, 0.3471], ["H", 0.892, 0.9517, 0.228], ["H", 0.1492, 0.1142, 0.9022], ["H", 0.7674, 0.8931, 0.8807], ["H", 0.8269, 0.2726, 0.9071], ["H", 0.3975, 0.0103, 0.9178]]}, "structure_after_r2scan": {"lattice_angstrom": [[12.271, 0.0, 0.0], [-6.135, 10.627, 0.0], [0.0, 0.0, 26.148]], "sites_fractional": [["Mo", 0.2499, 0.7108, 0.0615], ["Te", 0.9198, 0.3802, 0.9963], ["Te", 0.9207, 0.38, 0.131], ["Mo", 0.4209, 0.0495, 0.063], ["Te", 0.086, 0.7138, 0.9923], ["Te", 0.0892, 0.7145, 0.1326], ["Mo", 0.2518, 0.214, 0.063], ["Te", 0.9179, 0.8781, 0.9956], ["Te", 0.9215, 0.8795, 0.1304], ["Mo", 0.4233, 0.5489, 0.0623], ["Te", 0.0863, 0.2141, 0.9937], ["Te", 0.0871, 0.2139, 0.133], ["Mo", 0.589, 0.8785, 0.0636], ["Te", 0.2548, 0.5435, 0.9932], ["Te", 0.2547, 0.5473, 0.1302], ["Mo", 0.5905, 0.3806, 0.0638], ["Te", 0.253, 0.0483, 0.9946], ["Te", 0.2534, 0.0474, 0.1319], ["Mo", 0.7504, 0.7102, 0.0639], ["Te", 0.4236, 0.3802, 0.9949], ["Te", 0.4211, 0.381, 0.1316], ["Mo", 0.9215, 0.0499, 0.0632], ["Te", 0.5891, 0.7142, 0.9939], ["Te", 0.5864, 0.7124, 0.1334], ["Mo", 0.75, 0.2104, 0.0633], ["Te", 0.4224, 0.8795, 0.9959], ["Te", 0.4185, 0.8787, 0.1308], ["Mo", 0.9228, 0.5514, 0.0634], ["Te", 0.5879, 0.2151, 0.9944], ["Te", 0.5865, 0.2125, 0.1329], ["Mo", 0.0891, 0.8785, 0.0625], ["Te", 0.7554, 0.5481, 0.9946], ["Te", 0.7554, 0.5472, 0.1333], ["Mo", 0.0889, 0.3785, 0.0628], ["Te", 0.7531, 0.0456, 0.9944], ["Te", 0.7531, 0.0467, 0.1323], ["Ga", 0.9221, 0.0852, 0.2894], ["O", 0.9198, 0.9557, 0.3283], ["O", 0.961, 0.1852, 0.5408], ["O", 0.3986, 0.159, 0.4989], ["O", 0.4149, 0.3239, 0.4279], ["O", 0.7867, 0.0662, 0.3302], ["Al", 0.0289, 0.8995, 0.5735], ["O", 0.2725, 0.1949, 0.5965], ["Al", 0.3795, 0.525, 0.5225], ["O", 0.1871, 0.9935, 0.5457], ["Al", 0.0357, 0.3674, 0.3384], ["Ga", 0.3308, 0.9857, 0.5197], ["O", 0.1804, 0.665, 0.469], ["O", 0.9899, 0.7294, 0.4742], ["O", 0.8167, 0.6583, 0.8044], ["Ga", 0.354, 0.2039, 0.7179], ["O", 0.3166, 0.6752, 0.6353], ["Al", 0.6016, 0.7883, 0.7282], ["O", 0.2485, 0.6832, 0.8755], ["O", 0.9006, 0.788, 0.679], ["O", 0.8974, 0.0279, 0.225], ["Al", 0.5696, 0.6483, 0.6263], ["Al", 0.4316, 0.0792, 0.8273], ["Al", 0.2213, 0.3185, 0.8181], ["O", 0.4095, 0.0703, 0.5886], ["O", 0.4827, 0.0186, 0.7208], ["O", 0.6409, 0.7325, 0.7842], ["O", 0.3518, 0.9072, 0.7972], ["O", 0.2909, 0.3519, 0.5281], ["O", 0.6463, 0.4546, 0.8749], ["O", 0.4531, 0.7863, 0.7325], ["O", 0.6074, 0.2074, 0.6398], ["O", 0.0423, 0.9309, 0.4119], ["O", 0.7599, 0.1065, 0.6686], ["O", 0.9533, 0.7357, 0.5733], ["Al", 0.1219, 0.5106, 0.4922], ["O", 0.729, 0.377, 0.8], ["Al", 0.972, 0.0565, 0.8506], ["O", 0.0523, 0.3548, 0.4648], ["Al", 0.8341, 0.3493, 0.7642], ["O", 0.4431, 0.8491, 0.4305], ["Al", 0.4666, 0.2171, 0.4346], ["Al", 0.7038, 0.5078, 0.8098], ["O", 0.9221, 0.0845, 0.4223], ["O", 0.9044, 0.2822, 0.375], ["O", 0.7177, 0.8669, 0.678], ["O", 0.7814, 0.8054, 0.4163], ["Ga", 0.24, 0.8469, 0.3193], ["Ga", 0.286, 0.5608, 0.8809], ["Al", 0.3072, 0.7254, 0.6988], ["Ga", 0.1169, 0.4615, 0.7761], ["Al", 0.7634, 0.248, 0.6524], ["Al", 0.6597, 0.2045, 0.4711], ["O", 0.5783, 0.0803, 0.8174], ["Ga", 0.6296, 0.5119, 0.5467], ["O", 0.1795, 0.959, 0.3149], ["Ga", 0.7957, 0.9451, 0.3767], ["O", 0.326, 0.6545, 0.3526], ["Ga", 0.6611, 0.3089, 0.8657], ["O", 0.4898, 0.2212, 0.8628], ["O", 0.6718, 0.9556, 0.7616], ["O", 0.2426, 0.4935, 0.2685], ["O", 0.4404, 0.3567, 0.6844], ["Ga", 0.0637, 0.0353, 0.7567], ["O", 0.9411, 0.9678, 0.6074], ["Ga", 0.2099, 0.5073, 0.6182], ["O", 0.8375, 0.5092, 0.5947], ["O", 0.6523, 0.2002, 0.5381], ["O", 0.2915, 0.5346, 0.4612], ["Ga", 0.299, 0.9613, 0.7377], ["O", 0.3605, 0.9705, 0.8829], ["Ga", 0.6475, 0.678, 0.3708], ["Ga", 0.2745, 0.1902, 0.521], ["Al", 0.071, 0.8154, 0.6883], ["O", 0.1367, 0.7499, 0.3765], ["O", 0.7584, 0.2407, 0.8827], ["O", 0.9366, 0.0374, 0.7149], ["O", 0.1337, 0.1557, 0.4817], ["Al", 0.4023, 0.975, 0.4092], ["O", 0.8361, 0.3674, 0.6975], ["O", 0.9291, 0.9305, 0.8065], ["O", 0.7956, 0.1935, 0.4748], ["Al", 0.8007, 0.1803, 0.544], ["Ga", 0.6651, 0.95, 0.6284], ["Ga", 0.3541, 0.7495, 0.483], ["Ga", 0.9128, 0.8238, 0.4562], ["Al", 0.261, 0.0502, 0.6138], ["O", 0.0516, 0.3206, 0.7346], ["O", 0.6635, 0.5473, 0.4076], ["Ga", 0.1754, 0.3073, 0.7057], ["O", 0.0927, 0.165, 0.8082], ["Ga", 0.3775, 0.3604, 0.6143], ["O", 0.5252, 0.0923, 0.4437], ["Al", 0.9166, 0.6138, 0.5283], ["Al", 0.4789, 0.0536, 0.6558], ["Ga", 0.856, 0.6485, 0.6321], ["Ga", 0.0117, 0.8759, 0.3408], ["O", 0.1726, 0.4299, 0.8375], ["O", 0.473, 0.5702, 0.3927], ["Ga", 0.8168, 0.084, 0.7309], ["O", 0.7421, 0.0204, 0.5648], ["O", 0.7239, 0.8001, 0.8736], ["Ga", 0.0145, 0.5263, 0.7001], ["O", 0.5376, 0.6281, 0.6948], ["Ga", 0.7342, 0.1048, 0.8349], ["O", 0.3147, 0.3141, 0.8657], ["Ga", 0.8883, 0.0145, 0.5496], ["Al", 0.7512, 0.4875, 0.435], ["Ga", 0.4741, 0.3688, 0.8541], ["O", 0.3821, 0.1086, 0.3836], ["O", 0.5285, 0.3546, 0.5761], ["O", 0.851, 0.2897, 0.595], ["Al", 0.9413, 0.4526, 0.5883], ["Ga", 0.2809, 0.1284, 0.3385], ["O", 0.9348, 0.7114, 0.3228], ["O", 0.5081, 0.9379, 0.6287], ["O", 0.3144, 0.2534, 0.2921], ["O", 0.6416, 0.3251, 0.4437], ["Ga", 0.4681, 0.482, 0.733], ["Al", 0.0708, 0.0875, 0.422], ["O", 0.9812, 0.6479, 0.6805], ["O", 0.6922, 0.6751, 0.3059], ["Ga", 0.9833, 0.6081, 0.3533], ["O", 0.0577, 0.5176, 0.3226], ["Al", 0.9212, 0.2296, 0.4335], ["O", 0.1223, 0.9239, 0.742], ["O", 0.1611, 0.1623, 0.3688], ["O", 0.1885, 0.1656, 0.7131], ["O", 0.2299, 0.7399, 0.2711], ["O", 0.8229, 0.2032, 0.7783], ["Al", 0.878, 0.914, 0.6687], ["Ga", 0.4677, 0.8108, 0.3647], ["Ga", 0.4292, 0.7909, 0.5862], ["O", 0.5259, 0.5343, 0.4989], ["O", 0.5779, 0.7838, 0.602], ["O", 0.9804, 0.4851, 0.7736], ["O", 0.0558, 0.4896, 0.6355], ["O", 0.4104, 0.6828, 0.5313], ["O", 0.3028, 0.3977, 0.7596], ["Ga", 0.5591, 0.7363, 0.8453], ["O", 0.9903, 0.5156, 0.5261], ["O", 0.2694, 0.916, 0.4533], ["O", 0.0537, 0.0507, 0.9037], ["O", 0.4999, 0.8449, 0.8388], ["O", 0.4418, 0.5849, 0.8694], ["O", 0.189, 0.4051, 0.3645], ["Al", 0.5496, 0.2225, 0.5778], ["Ga", 0.2064, 0.2959, 0.3189], ["O", 0.2386, 0.385, 0.6452], ["O", 0.7623, 0.541, 0.5016], ["Al", 0.3529, 0.8313, 0.8553], ["Al", 0.3164, 0.5355, 0.395], ["Al", 0.219, 0.608, 0.2988], ["O", 0.5452, 0.4511, 0.7878], ["O", 0.2312, 0.8164, 0.6971], ["O", 0.8315, 0.0538, 0.8653], ["O", 0.1208, 0.9166, 0.6332], ["O", 0.9318, 0.9101, 0.5163], ["O", 0.8903, 0.5193, 0.407], ["Ga", 0.1204, 0.2932, 0.5145], ["Al", 0.7948, 0.7829, 0.8129], ["Al", 0.5115, 0.4809, 0.4343], ["O", 0.1786, 0.4691, 0.5492], ["O", 0.1903, 0.5825, 0.7255], ["Al", 0.1342, 0.7688, 0.443], ["O", 0.441, 0.5252, 0.5925], ["O", 0.4041, 0.9182, 0.3455], ["O", 0.0419, 0.2531, 0.2955], ["O", 0.6221, 0.8263, 0.3625], ["O", 0.3449, 0.0798, 0.6747], ["O", 0.6922, 0.6193, 0.6059], ["O", 0.3614, 0.8578, 0.537], ["Al", 0.5156, 0.939, 0.7708], ["O", 0.3603, 0.1222, 0.7764], ["H", 0.7678, 0.6683, 0.3059], ["H", 0.2364, 0.4831, 0.232], ["H", 0.8172, 0.1505, 0.3465], ["H", 0.8525, 0.9373, 0.2281], ["H", 0.1436, 0.101, 0.8987], ["H", 0.7569, 0.8902, 0.8813], ["H", 0.8225, 0.2766, 0.9093], ["H", 0.369, 0.9991, 0.9177]]}, "definitions": "The barrier for holes is the channel's valence edge less the insulator's, and that for electrons is the insulator's conduction edge less the channel's. By our own rule, the glass's valence edge passes over one filled level for every 20 anions, which in oxides usually puts it 0.2 to 0.7 eV under the highest, and with nitrogen can put it further. Its conduction edge passes over up to as many empty levels that are spread over fewer than ten atoms.", "run_times": ["r²SCAN and HSE06 on the channel in our DFT code, 2 runs (3 to 12 atoms): 17 to 235 s each on 16 vCPUs (AMD EPYC, Intel Xeon).", "melt, quench and vibrations of the glass with PET-MAD, 6 runs (125 atoms): 2,563 to 3,198 s each on 4 vCPUs (AMD EPYC).", "r²SCAN relaxation of the glass in our DFT code, 6 runs (125 atoms): 83 to 258 s each on 16 vCPUs (AMD EPYC).", "levels of the glass in our DFT code, once with HSE06 and twice with dielectric-dependent PBE0, 6 runs (125 atoms): 264 to 330 s each on 16 vCPUs (AMD EPYC).", "melt and quench of the film with PET-MAD, 16 runs (182 atoms): 2,465 to 5,825 s each on 4 vCPUs (AMD EPYC).", "relaxation of the sheet on the film with PET-MAD and D3, 16 runs (218 atoms): 410 to 1,453 s each on 4 vCPUs (AMD EPYC).", "r²SCAN+rVV10 relaxation of the stack in our DFT code, 16 runs (218 atoms): 96 to 310 s each on 16 vCPUs (AMD EPYC, Intel Xeon)."]}